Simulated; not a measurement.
{"formula": "ScCu6Ga6", "space_group": "Immm", "property": "plasma frequency and Fermi velocity", "method": {"name": "r²SCAN", "program": "The DFT code and BoltzTraP2 26.3.1", "known_error": "In our tests on 28 metals, its plasma frequencies missed the measured ones by 13% in the median and were mostly too high, most of all in the magnets Fe and FeSn, at 1.7 and 2.6 times the measured."}, "notes": ["BoltzTraP2 interpolated the bands from 1408 irreducible k-points. The sums over the Fermi surface are at 300 K, without spin–orbit coupling. The plasma frequency is Drude's, unscreened. All electrons are taken to have one mean free path λ, which isn't calculated. Correlations that make electrons heavier are left out."], "structure": {"cell": {"a": 5.073, "b": 8.332, "c": 8.553}, "sites": [["Sc", "2a", 0, 0, 0], ["Cu", "4h", 0, 0.263, 0.5], ["Cu", "8k", 0.25, 0.25, 0.25], ["Ga", "4g", 0, 0.3447, 0], ["Ga", "4i", 0, 0, 0.3432], ["Ga", "4j", 0.5, 0, 0.1841]], "relaxed_in": "r²SCAN", "starting_structure": "a calculated one from the Alexandria database"}, "values": {"plasma_frequency_eV": 5.35, "rms_fermi_velocity_1e5_m_per_s": 8.09, "resistivity_times_mean_free_path_1e-16_ohm_m2": 14.5, "lowest_plasma_frequency_eV": 5.07, "highest_plasma_frequency_eV": 5.82, "resistivity_times_mean_free_path_along_best_axis_1e-16_ohm_m2": 11.8, "resistivity_times_mean_free_path_along_worst_axis_1e-16_ohm_m2": 16.9}, "ground_state": {"method": "r²SCAN", "program": "dft", "energy_above_hull_meV_per_atom": 0, "magnetic_order": "none"}, "notes_on_the_results": {"notes": ["The plasma frequency is 5.82 eV along a, 5.11 along b and 5.07 along c, with a root mean square of 5.35. On their own k-mesh, these sums have 0.23 states per eV and atom at the Fermi level.", "The resistivity times λ is 11.8 × 10⁻¹⁶ Ω m² along a, 15.8 along c and 16.9 along b, with a harmonic mean of 14.5."]}, "run_times": {"this_property": ["r²SCAN single point with band energies, 8 runs (13 atoms, 256 k-points): from 9 s (bands at 72 k-points) to 30 s (bands at 704 k-points) on 16 vCPUs (AMD EPYC), summing to 2.8 min.", "BoltzTraP2, band interpolation and Boltzmann transport, 4 runs (13 atoms, 6 bands): from 7 s (72 irreducible k-points) to 16 s (1,408 irreducible k-points) on 4 vCPUs (AMD EPYC), summing to 43 s.", "Together these used 48 vCPU-minutes."]}}